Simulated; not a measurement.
{"series": "A metal's adatom takes a ligand from the terrace and desorbs (the metal and its face: Mo on Mo(110); the element that it takes: F; the atoms of that element that it already has: 1; its other ligands, which are O atoms: 1)", "what_changes": "the atoms of that element on the cell's terrace", "about": "These values are gathered from the members' own records, and the series may have further members that aren't given here. A pair of members is compared in the methods that have both. The methods disagree on it if two put it in opposite orders, each by more than any stated margin, and it's otherwise too close to tell if one is within that margin. Signs are counted likewise. A percentage is null where the mean size is within the margin. Agreement between methods doesn't show that they're right.", "quantities": [{"quantity": "the barrier to the ligand's uptake, from the lowest earlier minimum, in eV"}, {"quantity": "the reaction energy of the ligand's uptake, to the lowest adsorbed product found, in eV", "methods_and_checks": ["Plane-wave PAW DFT on slabs in the DFT code, with no zero-point terms. A learned potential proposed the structures, r²SCAN+rVV10 converged them, and any other method is a single point on those. This sort of step hasn't been checked against measurements. In a related check of 14 measured bonds of H, O, Cl and I atoms to metals, r²SCAN+rVV10 overbound by a mean 12% (28% in the four with a halogen), where RPBE erred by 5%. RPBE has no dispersion term, so can put a state that dispersion binds, as it does a large adsorbed molecule, far too high. The methods' agreement is therefore also counted without it."], "agreement": {"margin": 0.03, "all methods but RPBE": {"on_each_pair's_order": {"agree": 3, "disagree": 0}}, "all methods": {"on_each_pair's_order": {"agree": 3, "disagree": 0}}, "rev-vdW-DF2 against r²SCAN+rVV10": {"on_each_pair's_order": {"agree": 3, "disagree": 0}, "mean_difference": -0.117, "mean_absolute_difference_as_percent_of_the_mean_size": 21.6}, "RPBE against r²SCAN+rVV10": {"on_each_pair's_order": {"agree": 3, "disagree": 0}, "mean_difference": -0.263, "mean_absolute_difference_as_percent_of_the_mean_size": 48.8}}}, {"quantity": "the desorption energy of the lowest adsorbed product found, in eV", "methods_and_checks": ["Plane-wave PAW DFT on slabs in the DFT code, with no zero-point terms. A learned potential proposed the structures, r²SCAN+rVV10 converged them, and any other method is a single point on those. This sort of step hasn't been checked against measurements. In a related check of 14 measured bonds of H, O, Cl and I atoms to metals, r²SCAN+rVV10 overbound by a mean 12% (28% in the four with a halogen), where RPBE erred by 5%. RPBE has no dispersion term, so can put a state that dispersion binds, as it does a large adsorbed molecule, far too high. The methods' agreement is therefore also counted without it."], "agreement": {"margin": 0.03, "all methods but RPBE": {"on_each_pair's_order": {"agree": 3, "disagree": 0}}, "all methods": {"on_each_pair's_order": {"agree": 2, "disagree": 0, "too_close_to_tell": 1}}, "rev-vdW-DF2 against r²SCAN+rVV10": {"on_each_pair's_order": {"agree": 3, "disagree": 0}, "mean_difference": -0.25, "mean_absolute_difference_as_percent_of_the_mean_size": 5.6}, "RPBE against r²SCAN+rVV10": {"on_each_pair's_order": {"agree": 2, "disagree": 0, "too_close_to_tell": 1}, "mean_difference": -1.66, "mean_absolute_difference_as_percent_of_the_mean_size": 36.9}}}, {"quantity": "the reaction energy, to the product in the gas, in eV", "methods_and_checks": ["Plane-wave PAW DFT on slabs in the DFT code, with no zero-point terms. A learned potential proposed the structures, r²SCAN+rVV10 converged them, and any other method is a single point on those. This sort of step hasn't been checked against measurements. In a related check of 14 measured bonds of H, O, Cl and I atoms to metals, r²SCAN+rVV10 overbound by a mean 12% (28% in the four with a halogen), where RPBE erred by 5%. RPBE has no dispersion term, so can put a state that dispersion binds, as it does a large adsorbed molecule, far too high. The methods' agreement is therefore also counted without it."], "agreement": {"margin": 0.03, "all methods but RPBE": {"on_each_pair's_order": {"agree": 3, "disagree": 0}}, "all methods": {"on_each_pair's_order": {"agree": 3, "disagree": 0}}, "rev-vdW-DF2 against r²SCAN+rVV10": {"on_each_pair's_order": {"agree": 3, "disagree": 0}, "mean_difference": -0.367, "mean_absolute_difference_as_percent_of_the_mean_size": 7.3}, "RPBE against r²SCAN+rVV10": {"on_each_pair's_order": {"agree": 3, "disagree": 0}, "mean_difference": -1.93, "mean_absolute_difference_as_percent_of_the_mean_size": 38.2}}}]}